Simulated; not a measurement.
{"property": "capture of carriers at a defect's level", "host": "polar orthorhombic HfO₂", "formula": "HfO2", "space_group": "Pca2_1", "defect": "Ta on a site of Hf", "symbol": "Ta_Hf", "level": "(-2/-3)", "series": ["Capture at the levels of Ta_Hf in polar orthorhombic HfO₂", "Capture at the (-2/-3) level of Ta_Hf in polar orthorhombic HfO₂, alone and with a neighbouring defect", "Capture at the (-2/-3) level of defects on a site of Hf in polar orthorhombic HfO₂", "Capture at the (-2/-3) level of Ta on a cation's site, in several hosts"], "method": "Every value is calculated by DFT, and not measured, in our plane-wave PAW DFT code. Each is under its method's name: the screened hybrid HSE06; DD-r²SCAN, which is r²SCAN with a share of 1/ε∞ = 0.212 of unscreened exact exchange; the middle-range hybrid HISS; or plain r²SCAN, whose gap is too narrow. The cell has 144 sites, on r²SCAN's lattice, with one mean-value k-point and smooth cutoffs centred on 510 eV (HSE06 and HISS) and 540 eV (DD-r²SCAN and r²SCAN). Each charge's start came from a search of many sites, shapes and spins in r²SCAN and HSE06, on an earlier build. HSE06 relaxed those starts. To find two states that a downhill path joins, one charge's structure is then given the other charge and relaxed. Each method relaxed both states at those spins, and followed each along the line through the minima, with closed shells kept unpolarised. Lower electronic states were searched for at both minima's structures, and not at the other points. The points take a looser SCF tolerance than the default, which moved a test's energy by under 0.2 meV. Where the carrier leaves its orbital on the defect, the difference of the two curves is extended as a straight line. Levels have Kumagai and Oba's correction (Phys. Rev. B 89, 195205), and count from that method's own band edges. The ions beyond the cell are added, as a second vibration that a point charge displaces, to the relaxation energies, Huang–Rhys factors, light, barriers and cross-sections. Cross-sections follow Alkauskas, Yan and Van de Walle (Phys. Rev. B 90, 075202), on each method's anharmonic curves. All take HSE06's electron–phonon coupling with the bands within 26 meV of the edge, uncorrected for the cell's charge, and a point charge's Sommerfeld factor at HSE06's harmonic mean mass. That analysis is by our own code. There is no spin–orbit coupling, dispersion term, vibrational entropy or narrowing of the gap by vibrations.", "lab_check": {"result": "This kind missed most of the marks that were set before it was compared with measurements. Only its levels passed. The figures are HSE06's, mostly for Si, Ge and GaN, and no gate oxide or silicon nitride was checked.", "levels": "Passed in HSE06 and DD-r²SCAN, and missed in the other two. 55 of 57 were found, and missed by 0.13 eV on average (10% of the gap), and by up to 0.67. DD-r²SCAN's missed by 0.13, HISS's by 0.18 and r²SCAN's by 0.28. Differences within a host missed by 0.14 eV, which is 90% of their mean size, though those over 0.2 eV had the right sign in 93% of pairs. The only three in oxides (Ga₂O₃ and ZnO) were all about 0.4 eV too shallow (34 to 71% of their depth). HSE06's gaps of GaN and AlN are 8% too narrow, and the other hybrids' 5 to 16% too wide. Oxides' gaps may be further off.", "relaxation_energies": "Missed. 20 were too large by 0.17 eV on average (53% of the measured mean), as an offset and not a factor, and the other hybrids' were larger still. In GaN about 0.07 eV of that comes from how the measured ones are defined. Changes within a host were good to 28%, and those over 0.1 eV had the right sign in 96% of pairs. Ten phonon energies were 37% too low, largely as they leave out the ions beyond the cell.", "light": "Missed. All 16 energies were too low, by 0.45 eV on average (17%; DD-r²SCAN's missed by 12% and HISS's by 11%) and by up to 1.3 in ZnO, though changes over 0.2 eV within a host all had the right sign. Ten widths in GaN were within 11% on average, but their order was unreliable.", "cross_sections": "Missed badly. 30 of 44 got a value. The 16 that release under three times their relaxation energy were off by a median factor of 10, and by up to 10⁵. The other 14 were off by a median factor of about 6,000, and by up to 10¹⁰ or more, nearly all too low, as were all 7 at attractive centres.", "barriers": "Missed. The cross-sections' own had a value for only 11, which missed by 0.02 eV on average, or as much as their size. Of the 16 classical barriers on the curves, 8 were under 0.1 eV, and the rest were 0.12 to 2.3 eV. So a high barrier or a small cross-section here doesn't show that the real capture is slow."}, "known_error": "A random sample, of 69 levels of 25 defects, was repeated in HSE06 in a cell about twice as large, at one k-point. In gaps over 2 eV the levels moved by 0.3% of the gap on average, the relaxation energies by 1.5% of their mean and the barriers by 5% of theirs. In narrower gaps those were 1.3%, 7% and 27%, the last mostly in a few cases. Cross-sections typically moved under twofold, but at worst by over 10⁵ (in Ge). By the later, fuller set of those repeats, about one in nine distances between the minima, and one in seven Huang–Rhys factors, moved by 10% or more. Searching 26 crossings in all coordinates changed their barriers by about 20% of their mean, and lowered 5 by over 0.1 eV. In a small cell, VASP's HSE06 repeated 172 sums of the two relaxation energies to 0.3% of their mean in the wider gaps, and to 0.5% in the narrower. In one more it ended in another electronic state, and was 55% higher. A barrier that rests on an extended curve is rough. Searching 61 defects again, with three times the random moves, found a lower state at 7 of their 183 stable charges (4%).", "definitions": "Q is the mass-weighted distance along the straight line from the higher charge's minimum (x = 0) to the lower's (x = 1). A charge's relaxation energy is its energy at the other's structure above its own minimum. Its phonon energy is from the cell's curvature along Q about that minimum, and its Huang–Rhys factor counts the phonons in its relaxation. A barrier on the curves is the least classical energy at which the two states meet, with the carrier at its band's edge. Tunnelling or a crossing off the line can make a real activation energy far lower, and a repulsive centre's field adds to it. Marcus's is (released − λ)²/4λ, for the mean relaxation energy λ, where the two are within twofold. A capture is inverted if it releases more than the final charge's relaxation energy. Light's energies are vertical ones, between the level and that band's edge. They're given where they lie in the gap and both charges keep the carrier on the defect, and don't show that it glows. A width is at half height, for a Gaussian. It takes one vibration along the line for all those in the cell, and so is narrower than they would give wherever soft and stiff ones both take part. A cross-section is for direct capture by many phonons alone, into one final structure, and is the coefficient over √(3kT/m), with the density-of-states mass. It leaves out capture through excited or hydrogen-like states, other vibrations, Auger capture and light, so a real one can be far larger. The carrier is taken to be in its band, though many oxides trap holes by themselves. A host's atom between the sites, with an empty site beside it, has sometimes just swung aside by about 1 Å, with its bonds whole. A small v is a vacancy.", "notes_with_values_in_HSE06_unless_they_name_another_method": ["Some of these results are doubtful; see the notes after them."], "band_gap_eV": {"HSE06": 6.09, "DD-r²SCAN": 6.88, "HISS": 6.97, "r²SCAN": 4.94}, "level_above_valence_band_eV": {"HSE06": 5.31, "DD-r²SCAN": 5.82, "HISS": 6.1, "r²SCAN": 4.49}, "distance_between_the_minima_u½Å": {"HSE06": 9.1, "DD-r²SCAN": 9.05, "HISS": 9.13, "r²SCAN": 8.99}, "longest_move_of_an_atom_Å": {"HSE06": 0.52, "DD-r²SCAN": 0.52, "HISS": 0.53, "r²SCAN": 0.51}, "part_of_each_relaxation_energy_from_ions_beyond_the_cell_eV": 0.29, "states": [{"charge": -2, "net_spin_μB": 1, "structure_in_HSE06": "One Ta lies 0.49 Å from a 7-fold site of Hf, with 6 O at 2.05 to 2.36 Å. Of the host's other atoms, these have drawn together: Hf–O from 3.25 to 2.48 Å.", "relaxation_energy_eV": {"HSE06": 1.24, "DD-r²SCAN": 1.28, "HISS": 1.37, "r²SCAN": 1.15}, "phonon_energy_meV": {"HSE06": 22, "DD-r²SCAN": 22, "HISS": 23, "r²SCAN": 21}, "Huang_Rhys_factor": {"HSE06": 47.0, "DD-r²SCAN": 48.0, "HISS": 51.0, "r²SCAN": 44.0}}, {"charge": -3, "net_spin_μB": 0, "structure_in_HSE06": "One Ta lies 0.71 Å from a 7-fold site of Hf, with 6 O at 2.03 to 2.79 Å. Of the host's other atoms, these have drawn together: O–Hf from 3.42 to 2.48 Å.", "relaxation_energy_eV": {"HSE06": 1.11, "DD-r²SCAN": 1.15, "HISS": 1.23, "r²SCAN": 0.95}, "phonon_energy_meV": {"HSE06": 16, "DD-r²SCAN": 17, "HISS": 17, "r²SCAN": 16}, "Huang_Rhys_factor": {"HSE06": 53.0, "DD-r²SCAN": 55.0, "HISS": 58.0, "r²SCAN": 45.0}}], "electron_capture": {"reaction": "Ta_Hf(-2) + e⁻ → Ta_Hf(-3)", "centre": "repulsive", "energy_released_eV": {"HSE06": 0.78, "DD-r²SCAN": 1.06, "HISS": 0.86, "r²SCAN": 0.45}, "barrier_on_the_curves_eV": {"HSE06": 0.06, "DD-r²SCAN": 0.01, "HISS": 0.07}, "Marcus's_barrier_eV": {"HSE06": 0.03, "DD-r²SCAN": 0.01, "HISS": 0.04, "r²SCAN": 0.09}, "absorbed_light_that_frees_the_carrier_eV": {"HSE06": 2.02, "DD-r²SCAN": 2.34, "HISS": 2.23, "r²SCAN": 1.6}, "direct_multiphonon_cross_section_at_300_K_cm²": {"HSE06": 1.2e-18, "DD-r²SCAN": 6.3e-18, "HISS": 7.5e-19, "r²SCAN": 3e-20}, "its_range_among_the_hybrids_in_decades": 0.9, "in_HSE06": {"coupling_eV_per_u½Å": 0.0094, "coupling_taken_at": "Ta_Hf(-3)", "Sommerfeld_factor_at_300_K": 0.00023, "coefficient_at_300_K_cm³_per_s": 9.8e-12, "cross_section_cm²": {"150 K": 6.2e-20, "450 K": 4.9e-18}, "its_activation_energy_near_300_K_eV": 0.1}}, "hole_capture": {"reaction": "Ta_Hf(-3) + h⁺ → Ta_Hf(-2)", "centre": "attractive", "energy_released_eV": {"HSE06": 5.31, "DD-r²SCAN": 5.82, "HISS": 6.1, "r²SCAN": 4.49}, "barrier_on_the_curves_eV": {"HSE06": "over 2.5", "DD-r²SCAN": "over 2.5", "HISS": "over 2.5", "r²SCAN": "over 2.5"}, "Marcus's_barrier_eV": {"HSE06": "over 2.5", "DD-r²SCAN": "over 2.5", "HISS": "over 2.5", "r²SCAN": "over 2.5"}, "emitted_light_eV": {"HSE06": 4.07, "DD-r²SCAN": 4.53, "HISS": 4.74, "r²SCAN": 3.34}, "its_width_at_0_K_eV": {"HSE06": 0.38, "DD-r²SCAN": 0.39, "HISS": 0.39, "r²SCAN": 0.38}, "doubts_on_the_cross_section": "In HSE06 the capture releases over three times its relaxation energy, where one vibration gives far too little, and other routes usually take over. An attractive centre often captures much faster through its hydrogen-like states.", "direct_multiphonon_cross_section_at_300_K_cm²": {"HSE06": "under 1e-24", "DD-r²SCAN": "under 1e-24", "HISS": "under 1e-24", "r²SCAN": "under 1e-24"}, "in_HSE06": {"coupling_eV_per_u½Å": 0.0064, "coupling_taken_at": "Ta_Hf(-2)", "Sommerfeld_factor_at_300_K": 31.0}}, "agreement_between_methods": {"the_level_lies": {"in the gap's upper half": "HSE06, DD-r²SCAN, HISS and r²SCAN"}, "the_lower_barrier_on_the_curves_is": {"the electron's": "HSE06, DD-r²SCAN, HISS and r²SCAN"}, "the_electron's_capture_is": {"not inverted": "HSE06, DD-r²SCAN, HISS and r²SCAN"}, "the_hole's_capture_is": {"inverted": "HSE06, DD-r²SCAN, HISS and r²SCAN"}, "range_of_λ_among_the_hybrids_as_percent_of_its_mean": 10}, "atoms_in_HSE06": {"orbital_that_takes_the_carrier": "By Löwdin's projections at x = 0.4 and one k-point, which can make like atoms differ, it has 48% on Ta1 (mostly d), 12% on Hf2 (mostly d) and 11% on Hf4 (mostly d), and 2% on the half of the atoms that is furthest from the defect.", "bonds_and_near_distances_that_change_most_Å_from_-2_to_-3": ["O4–Ta1 2.151 → 2.999", "O7–Ta1 3.413 → 2.788", "O2–Hf6 3.041 → 2.476", "Hf5–O3 2.484 → 2.961", "Hf2–O8 2.386 → 2.696", "Hf3–O2 3.276 → 2.981"], "columns": "atom | place at x = 0, in Å from the defect's middle | move to x = 1, in Å | moments at x = 0 and 1, in μB | Bader charges likewise", "nearest_atoms": ["Ta1 | 0.00 0.00 0.00 | -0.24 -0.26 0.31 | 0.64 0.00 | 1.92 1.62", "O1 | -1.25 -1.44 -0.76 | -0.10 0.05 -0.23 | 0.03 0.00 | -1.37 -1.37", "O2 | -0.02 -0.65 1.98 | -0.11 0.25 0.44 | 0.03 0.00 | -1.37 -1.37", "O3 | 1.14 -1.06 -1.41 | -0.01 0.32 0.32 | 0.04 0.00 | -1.38 -1.36", "O4 | 0.69 1.47 -1.41 | 0.14 0.34 -0.17 | 0.02 0.00 | -1.41 -1.38", "O5 | 0.79 1.67 1.12 | 0.00 -0.13 -0.09 | 0.02 0.00 | -1.40 -1.39", "O6 | -1.78 1.15 1.03 | -0.01 0.01 0.01 | 0.01 0.00 | -1.38 -1.39", "Hf1 | 1.87 0.22 2.31 | -0.02 0.01 0.07 | 0.01 0.00 | 2.58 2.54", "Hf2 | 2.13 -2.24 -0.05 | -0.12 0.07 0.14 | 0.09 0.00 | 2.56 2.43", "O7 | -2.53 -1.52 1.71 | 0.10 0.10 -0.12 | 0.00 0.00 | -1.38 -1.39", "Hf3 | -0.76 2.52 2.31 | 0.03 -0.01 -0.01 | 0.01 0.00 | 2.77 2.77", "Hf4 | -0.78 -2.48 2.42 | 0.12 0.08 -0.07 | 0.01 0.00 | 2.76 2.54", "Hf5 | -0.63 -2.34 -2.60 | -0.09 -0.07 -0.10 | 0.01 0.00 | 2.78 2.77", "Hf6 | -0.37 0.23 4.87 | 0.01 0.00 -0.07 | 0.00 0.00 | 2.77 2.77", "O8 | 3.27 -3.79 -1.46 | 0.08 -0.10 -0.04 | 0.00 0.00 | -1.41 -1.40"]}, "curves_in_HSE06": {"columns": "x | Q in u½Å | the cell's energy in eV above its own minimum, of Ta_Hf(-2) | of Ta_Hf(-3). Brackets mark a point that the curve leaves out, as one charge's electrons are changing their state there or before it, and a dash one that wasn't obtained.", "points": ["-0.54 | -4.91 | 2.661 | (3.804)", "-0.43 | -3.89 | 1.447 | 2.581", "-0.30 | -2.76 | 0.625 | 1.716", "-0.22 | -2.01 | 0.298 | 1.338", "0.00 | 0.00 | 0.000 | 0.814", "0.20 | 1.82 | 0.137 | 0.633", "0.40 | 3.64 | 0.382 | 0.486", "0.60 | 5.46 | 0.581 | 0.286", "0.80 | 7.28 | 0.739 | 0.089", "1.00 | 9.10 | 0.945 | 0.000", "1.26 | 11.50 | 1.515 | 0.222", "1.42 | 12.94 | 2.141 | 0.631", "1.60 | 14.58 | 3.211 | 1.436", "1.78 | 16.16 | 4.687 | 2.643"]}, "host_crystal": {"primitive_cell_Å": ["0.0000 5.0301 0.0000", "0.0000 0.0000 5.0588", "5.2461 0.0000 0.0000"], "supercell_matrix": [[-2, 1, -1], [1, -2, -1], [-1, -2, 1]], "nearest_image_Å": 12.4, "means_over_directions_in_r²SCAN": {"optical_permittivity": 4.71, "static_permittivity": 21.6, "mean_longitudinal_optical_phonon_meV": 81}, "masses_of_one_band_and_valley_in_HSE06": {"electron": {"density_of_states": 1.9, "harmonic_mean": 1.8}, "hole": {"density_of_states": 3.5, "harmonic_mean": 1.9}}}, "notes_on_the_results": {"notes_with_values_in_HSE06_unless_they_name_another_method": ["Ta_Hf(-2) is never the lowest charge (a negative U), by at least 0.07 eV: -1 and -3 are equal at 5.34 eV from the valence band's edge.", "This Ta_Hf(-3) lies 0.03 eV above the lowest that was found at that charge. The level between the two charges' lowest states is at 5.27 eV from the valence band's edge.", "At the other charge's structure Ta_Hf(-3) has a lower electronic state than the one whose values are given: by 0.07 eV in HISS (net spin 2 μB).", "When the lowest Ta_Hf(-3) was given a hole, it relaxed to a state 0.17 eV above the lowest Ta_Hf(-2)."]}, "run_times": ["HSE06 relaxation and search for lower electronic states in our DFT code, 4 runs (144 atoms): 39 to 67 s each on one H100.", "HSE06 in our DFT code: both charges' relaxations, the points of both curves, and the searches for lower electronic states (144 atoms): 371 s on one H100.", "HSE06 relaxation of the perfect supercell, and band edges in the primitive cell, in our DFT code (144 atoms): 20 s on one H200.", "HSE06 electron–phonon couplings with the band edges in our DFT code (144 atoms): 203 s on one H100.", "DD-r²SCAN in our DFT code: both charges' relaxations, the points of both curves, and the searches for lower electronic states (144 atoms): 460 s on one H100.", "DD-r²SCAN relaxation of the perfect supercell, and band edges in the primitive cell, in our DFT code (144 atoms): 23 s on one H200.", "HISS in our DFT code: both charges' relaxations, the points of both curves, and the searches for lower electronic states (144 atoms): 398 s on one H100.", "HISS relaxation of the perfect supercell, and band edges in the primitive cell, in our DFT code (144 atoms): 46 s on one H200.", "r²SCAN in our DFT code: both charges' relaxations, the points of both curves, and the searches for lower electronic states (144 atoms): 4,364 s on 32 vCPUs (Intel Xeon).", "r²SCAN relaxation of the perfect supercell, and band edges in the primitive cell, in our DFT code (144 atoms): 34 s on 32 vCPUs (AMD EPYC)."]}